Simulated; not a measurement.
{"formula": "LaTiSbO6", "space_group": "P312", "property": "surface energy and band edges", "of": {"face": "(0 0 0 1)", "termination": "half a plane of La, with 3 O at 1.50 Å beneath it as cut"}, "method": {"name": "r²SCAN on a slab", "program": "dft"}, "notes": ["The cut leaves half of one plane on each side, and a face that ends in a whole plane can have very different values.", "The cut breaks 12.7 La–O (2.46 Å) bonds per nm², for the two new faces together.", "The slab is bare and stoichiometric. A learned potential (PET-OMat) chose its cut and starting positions, from which r²SCAN relaxed it.", "The values leave out spin–orbit coupling.", "The remaining notes are on the crystal's structure and ground state.", "In a wide-gap oxide of Ti, V, Nb, Ta, Mo or W, the gap in r²SCAN is typically 0 to 15% below the measured edge of absorption, by our tests."], "caution": "Some of these results are doubtful; see the notes after them.", "structure": {"cell": {"a": 5.225, "c": 5.187}, "sites": [["La", "1a", 0, 0, 0], ["Ti", "1d", "1/3", "2/3", 0.5], ["Sb", "1f", "2/3", "1/3", 0.5], ["O", "6l", 0.0019, 0.3754, 0.289]], "relaxed_in": "r²SCAN", "starting_structure": "a calculated one from the Materials Project", "slab": {"atoms": 54, "thickness_A": 15.6, "surface_cell": {"a": 5.23, "b": 9.05, "gamma": 90.0}}}, "values": {"surface_energy_J_per_m2": null, "ionisation_energy_eV": null, "electron_affinity_eV": null}, "ground_state": {"method": "r²SCAN", "program": "dft", "energy_above_hull_meV_per_atom": 8, "magnetic_order": "none"}, "notes_on_the_results": {"notes": ["More than 3.5 Å below the face, neighbouring atoms move 0.5 Å against each other as the slab relaxes, so it may no longer be a piece of this crystal. So its figures are unreliable, and none is given as a value.", "The remaining notes are on the crystal's structure and ground state.", "The crystal lies 8 meV per atom above another structure of this formula, one built by analogy with a form of LaTiTaO₆, in space group Pna2_1."], "on_the_method": {"known_error": "None applies, since it gives no value."}}, "run_times": {"this_property": ["The learned potential PET-OMat, first guess at the structure, which DFT may not use (9 atoms): 8 s on 4 vCPUs (Intel Xeon).", "The learned potential PET-OMat, screening and relaxations of candidate slabs, 5 runs (at most 128 atoms): from 75 s (1 face) to 10 min (12 faces) on 16 vCPUs (AMD EPYC), summing to 18 min.", "r²SCAN single point, 12 runs: from 16 s (36 atoms, 12 k-points, cell with vacuum) to 5.5 min (90 atoms, 66 k-points, cell with vacuum) on 16 vCPUs, summing to 15 min.", "r²SCAN single point, 10 runs: from 9 s (9 atoms, 96 k-points) to 95 s (54 atoms, 9 k-points, cell with vacuum) on 4 vCPUs, summing to 5.5 min.", "r²SCAN relaxation in a fixed cell, 2 runs (54 atoms, cell with vacuum): 3.9 min (8 k-points, 12 steps) and 6.3 min (6 k-points, 9 steps) on 4 vCPUs (Intel Xeon).", "r²SCAN relaxation in a fixed cell, 3 runs (cell with vacuum): from 43 s (36 atoms, 8 k-points, 7 steps) to 63 s (81 atoms, 6 k-points, 8 steps) on 16 vCPUs (AMD EPYC), summing to 2.6 min.", "r²SCAN single point with band energies, 2 runs (cell with vacuum): 57 s (54 atoms, 12 k-points, bands at 18 k-points) and 85 s (81 atoms, 9 k-points, bands at 14 k-points) on 16 vCPUs (AMD EPYC).", "r²SCAN single point with band energies (9 atoms, 4×4×4 k-mesh, bands at 1 k-point): 5 s on 4 vCPUs (AMD EPYC).", "HSE06 single point with band energies (9 atoms, 4×4×4 k-mesh, bands at 2 k-points): 15 s on 16 vCPUs (Intel Xeon).", "HSE06 single point, 2 runs (cell with vacuum): 59 s (36 atoms, 6 k-points) and 78 s (54 atoms, 4 k-points) on 16 vCPUs (AMD EPYC).", "Together these used 12 vCPU-hours.", "These runs were for 6 cuts of its faces together."]}}